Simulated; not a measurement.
{"formula": "Fe2TiO5", "space_group": "P1", "property": "relaxed structure and formation energy", "method": {"name": "r²SCAN+U (U = 2.5 eV on Fe and 1.4 eV on Ti)", "program": "dft", "known_error": "On oxides and halides with a U in our tests, it missed measured formation enthalpies by 0.03 eV per atom and volumes by 1% on average. Its competing phases and elements may have used any of our builds. Put on one zero, their energies agreed within 0.13 meV per atom in nine of ten, but about one magnetic run in fifty ended in another state."}, "notes": ["A learned potential took the relaxation's first steps, and DFT finished it. No distortion of lower symmetry was looked for, except any that an order of spins or orbitals brings, so the crystal may be unstable against one.", "The hull is built from a list of measured and predicted phases of these elements, in the same method. Most of those were relaxed by a learned potential and then loosely by DFT, which in a few left the potential's cell as it was.", "The energies of the metals with a U, and of O₂, F₂ and Cl₂, each have a shift that is fitted to measured formation enthalpies.", "A label such as Fe1 counts that element's sites, in the structure's order.", "The formation energy is relative to Fe's fitted energy, Ti's fitted energy and O₂'s fitted energy.", "The relaxed crystal is itself among the listed phases, one from the Materials Project.", "In our tests on oxides, the gap in r²SCAN with a U missed measured ones by 0.5 eV on average, and was about as often too wide as too narrow.", "r²SCAN+U can choose the wrong magnetic order, or give one to a crystal that really has none."], "structure": {"cell": {"a": 5.257, "b": 7.445, "c": 10.004, "alpha": 89.92, "beta": 89.84, "gamma": 69.52}, "sites": [["Fe", "1a", 0, 0, 0], ["Fe", "1a", 0.0124, 0.3361, 0.1854], ["Fe", "1a", 0.0046, 1.0028, 0.3667], ["Fe", "1a", 0.0892, 0.3644, 0.8727], ["Fe", "1a", 0.5, 0.5021, 0.367], ["Fe", "1a", 0.518, 0.8389, 0.1834], ["Fe", "1a", 0.574, 0.5273, 0.6876], ["Fe", "1a", 0.5897, 0.8642, 0.8742], ["Ti", "1a", 0.0756, 0.0268, 0.6883], ["Ti", "1a", 0.0949, 0.3677, 0.4966], ["Ti", "1a", 0.4982, 0.4996, 0.9972], ["Ti", "1a", 0.594, 0.8651, 0.4953], ["O", "1a", 0.1574, 0.0494, 0.1849], ["O", "1a", 0.2176, 0.4096, 0.3215], ["O", "1a", 0.233, 0.4084, 0.0524], ["O", "1a", 0.2574, 0.0872, 0.8553], ["O", "1a", 0.2688, 0.0908, 0.5105], ["O", "1a", 0.3331, 0.772, 0.0053], ["O", "1a", 0.3419, 0.7806, 0.3713], ["O", "1a", 0.3651, 0.454, 0.5505], ["O", "1a", 0.3689, 0.4577, 0.8213], ["O", "1a", 0.424, 0.8175, 0.6775], ["O", "1a", 0.6498, 0.5503, 0.1823], ["O", "1a", 0.7247, 0.9058, 0.3232], ["O", "1a", 0.7211, 0.9084, 0.0505], ["O", "1a", 0.7553, 0.585, 0.8578], ["O", "1a", 0.7727, 0.5926, 0.5143], ["O", "1a", 0.8307, 0.2818, 0.0064], ["O", "1a", 0.8384, 0.2823, 0.3678], ["O", "1a", 0.8636, 0.9593, 0.5532], ["O", "1a", 0.8718, 0.9573, 0.8132], ["O", "1a", 0.9373, 0.306, 0.678]], "relaxed_in": "r²SCAN+U (U = 2.5 eV on Fe and 1.4 eV on Ti)", "before_relaxation": {"source": "a calculated one from the Materials Project", "space_group": "P1", "cell": {"a": 5.333, "b": 7.545, "c": 10.054, "alpha": 89.83, "beta": 89.75, "gamma": 69.36}, "sites": [["Fe", "1a", 0, 0, 0], ["Fe", "1a", 0.0006, 0.3361, 0.186], ["Fe", "1a", 0.0032, 0.9994, 0.367], ["Fe", "1a", 0.0843, 0.3617, 0.8739], ["Fe", "1a", 0.4992, 0.4991, 0.368], ["Fe", "1a", 0.5114, 0.8349, 0.1836], ["Fe", "1a", 0.5812, 0.5252, 0.6871], ["Fe", "1a", 0.5885, 0.8619, 0.8759], ["Ti", "1a", 0.0729, 0.0232, 0.6895], ["Ti", "1a", 0.099, 0.3637, 0.4963], ["Ti", "1a", 0.488, 0.4976, 0.9953], ["Ti", "1a", 0.593, 0.8641, 0.4952], ["O", "1a", 0.1496, 0.0485, 0.1848], ["O", "1a", 0.2099, 0.4077, 0.3235], ["O", "1a", 0.2225, 0.413, 0.0546], ["O", "1a", 0.2507, 0.0837, 0.8599], ["O", "1a", 0.2698, 0.0881, 0.5091], ["O", "1a", 0.3334, 0.768, 0.0065], ["O", "1a", 0.3396, 0.7779, 0.3717], ["O", "1a", 0.3608, 0.45, 0.5536], ["O", "1a", 0.3757, 0.4495, 0.8234], ["O", "1a", 0.4211, 0.8169, 0.6797], ["O", "1a", 0.6419, 0.5489, 0.1853], ["O", "1a", 0.7192, 0.902, 0.3257], ["O", "1a", 0.7209, 0.9064, 0.0505], ["O", "1a", 0.7566, 0.5844, 0.8555], ["O", "1a", 0.7683, 0.5886, 0.5152], ["O", "1a", 0.8231, 0.2838, 0.0087], ["O", "1a", 0.8346, 0.2778, 0.3682], ["O", "1a", 0.8657, 0.9531, 0.5544], ["O", "1a", 0.8677, 0.9576, 0.8138], ["O", "1a", 0.938, 0.2995, 0.6795]]}}, "values": {"formation_energy_eV_per_atom": -2.277, "energy_above_hull_meV_per_atom": 25, "band_gap_eV": 2.37, "gap_is_direct": false, "least_direct_gap_eV": 2.43, "density_g_per_cm3": 4.34, "volume_Å3_per_atom": 11.46, "magnetic_order": "ferrimagnetic", "kind_of_order_is_decided_in_this_method": true, "net_moment_μB_per_formula_unit": 2.5, "dimensions_of_bonding": 3, "is_polar": true, "nearest_neighbours_Å": {"Ti–O": 1.83, "Fe–O": 1.88}, "neighbours": {"Fe1, Fe2, Fe3, Fe4, Fe5, Fe6, Fe7 and Fe8": "6 O at 1.88 to 2.32 Å", "Ti1, Ti2, Ti3 and Ti4": "6 O at 1.83 to 2.18 Å", "O1": "4 Fe at 1.99 to 2.11 Å", "O2, O9 and O12": "2 Fe at 1.90 to 1.94 Å and 1 Ti at 1.91 to 1.95 Å", "O3, O8 and O19": "1 Ti at 1.83 to 1.84 Å and 2 Fe at 1.94 to 2.05 Å", "O4 and O7": "3 Fe (2 at 1.95 to 1.96 and 1 at 2.20 to 2.22 Å) and 1 Ti at 2.05 to 2.07 Å", "O5": "3 Ti (1 at 1.94, 1 at 1.95 and 1 at 2.18 Å, the nearest two 149° apart) and 1 Fe at 2.25 Å", "O6 and O16": "1 Ti at 1.91 to 1.93 Å and 3 Fe at 1.97 to 2.17 Å", "O10 and O20": "2 Ti at 1.95 to 2.11 Å and 2 Fe at 2.03 to 2.23 Å", "O11 and O17": "3 Fe at 1.95 to 2.14 Å and 1 Ti at 2.10 to 2.12 Å", "O13": "3 Fe (1 at 1.88, 1 at 1.89 and 1 at 1.97 Å)", "O14": "3 Fe (1 at 1.94, 1 at 1.96 and 1 at 2.07 Å) and 1 Ti at 2.18 Å", "O15": "2 Ti at 1.92 and 1.93 Å (150° apart) and 2 Fe at 2.16 and 2.32 Å", "O18": "2 Ti at 1.88 and 1.93 Å and 1 Fe at 2.07 Å"}, "shortest_distances_of_other_pairs_Å": {"Fe–Ti": 2.95, "Fe–Fe": 2.97, "Ti–Ti": 3.21}, "lowest_mixture_of_other_formulas": [{"formula": "Fe2O3", "space_group": "R-3c", "share_of_atoms": 0.625, "formation_energy_eV_per_atom": -1.703, "structure_is_from": "the Materials Project"}, {"formula": "TiO2", "space_group": "I4_1/amd", "share_of_atoms": 0.375, "formation_energy_eV_per_atom": -3.301, "structure_is_from": "the Materials Project"}], "energy_above_that_mixture_meV_per_atom": 25}, "measured": ["Measured on Fe2TiO5 (Cmcm): band gap 2.18 eV.", "Measured on Fe2TiO5 (Cmcm): band gap 2.2 eV (n-type).", "Measured on Fe2TiO5 (Cmcm): band gap 2.2 eV.", "Measured on Fe2TiO5 (pseudobrookite, Cmcm): density 4.39 g/cm³ (mineral specific gravity).", "Measured on Fe2TiO5 (pseudobrookite, Cmcm): density 4.36 g/cm³.", "Measured on Fe2TiO5 (pseudobrookite, Cmcm): formation enthalpy -1753.5 kJ/mol (298 K).", "Measured on TiFe2O5 (alloy, Cmcm): smallest direct gap 2.16 eV (diffuse reflectance).", "Measured on TiFe2O5 (C2/c): volume 10.43 Å³/atom (diffraction)."], "notes_on_the_results": {"notes": ["Through its 6 O, each Fe shares edges with 2 to 5 Fe and 1 to 4 Ti, and corners with 1 to 4 Fe (Fe–O–Fe 123 to 151°) and 0 to 3 Ti. Through its 6 O, each Ti shares edges with 4 to 6 Fe and 0 to 2 Ti, and corners with 1 to 4 Fe and 0 to 3 Ti (Ti–O–Ti 149 to 153°).", "Another structure of this formula, one from the Materials Project in space group Cmc2_1, lies 6 meV per atom below the crystal. That structure has a formation energy of −2.283 eV per atom and 11.4 Å³ per atom, and is listed with 16 atoms in its primitive cell. On its own mesh of k-points, that structure's gap is 2.7 eV in r²SCAN+U (a full calculation may find another magnetic order, and a gap that differs by about 1 eV).", "The TiO₂ in the mixture lies 8 meV per atom below its usual form, which is in space group P4_2/mnm (COD 9001681).", "Another structure of this formula, one from the Materials Project in space group Cmcm, lies 3 meV per atom above the crystal, which counts as a tie, and has nearly the same volume.", "Occupations of the d shells' natural orbitals, out of 1 for each spin, with U = 2.5 eV on Fe and 1.4 eV on Ti: Fe1, majority 1.00 × 2, 0.99 × 3 and minority 0.26, 0.24, 0.13, 0.09, 0.08; Fe2, majority 1.00 × 2, 0.99 × 3 and minority 0.26, 0.24, 0.14, 0.08 × 2; Fe3, majority 1.00 × 2, 0.99 × 3 and minority 0.26, 0.24, 0.14, 0.09, 0.08; Fe4, majority 1.00 × 2, 0.99 × 2, 0.98 and minority 0.26, 0.24, 0.15, 0.09 × 2. Other sites are left out.", "The band gap runs from the top of the valence bands at a point near k = (0.1, 0.07, −0.13) in the majority spin to the bottom of the conduction bands at Γ in the other. At their nearest, the two edges' k-points lie 0.15 Å⁻¹ apart. The least direct gap within one spin lies at Γ. Here k is in the reciprocal axes of the conventional cell."]}, "run_times": {"relaxation_and_ground_state": ["The learned potential PET-OMat, first guess at the structure, which DFT may not use (32 atoms): 14 s on 4 vCPUs (AMD EPYC).", "r²SCAN+U single point, 64 runs (spin-polarised): from 14 s (32 atoms, 24 k-points, light settings) to 4.0 min (64 atoms, 56 k-points) on 16 vCPUs (Intel Xeon), summing to 44 min.", "r²SCAN+U single point (32 atoms, 24 k-points, light settings): 39 s on 4 vCPUs (Intel Xeon).", "r²SCAN+U relaxation, 4 runs (spin-polarised, 6 steps): from 75 s (32 atoms, 30 k-points) to 3.4 min (64 atoms, 18 k-points) on 16 vCPUs (Intel Xeon), summing to 9.4 min.", "r²SCAN+U single point with band energies, 3 runs (32 atoms, 112 k-points, spin-polarised): from 1.8 min (bands at 15 k-points) to 3.8 min (bands at 109 k-points) on 16 vCPUs (Intel Xeon), summing to 8.3 min.", "Together these used 17 vCPU-hours."]}}